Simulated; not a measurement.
{"formula": "LaAg2F8", "space_group": "I422", "property": "Bader charges", "method": {"name": "r²SCAN, with Bader's analysis of the density", "program": "our DFT code", "known_error": "In our tests on over 100 crystals, our DFT code's and VASP's mean charges of an element differed by 0.01 e in the median, and by about 0.3 e at most, in perchlorates, where our DFT code's match a calculation with all the electrons."}, "notes": ["A Bader charge is not an oxidation state: in a salt it's usually smaller, and in an alloy it also counts how the atoms share the space.", "Our own script averages the atoms' charges, and gives any maximum of the density on a bond between two like atoms of a non-metal or metalloid to those atoms.", "Electrons between the atoms, as in an electride, count as an atom's unless the density has a maximum there.", "The remaining notes are on the crystal's structure and ground state.", "Without a U, r²SCAN can turn an insulating oxide or halide with moments into a metal.", "r²SCAN can give a metal moments that are too large, or that the real one lacks, and can choose the wrong order."], "caution": "The crystal's structure or ground state is in some doubt; see the notes after the results.", "structure": {"cell": {"a": 5.62, "c": 11.165}, "sites": [["Ag", "4d", 0, 0.5, 0.25], ["La", "2a", 0, 0, 0], ["F", "16k", 0.1709, 0.3073, 0.8738]], "relaxed_in": "r²SCAN", "starting_structure": "a calculated one from the Alexandria database"}, "values": {"mean_charges_e": {"Ag": 1.41, "La": 2.41, "F": -0.65}, "mean_basin_volumes_Å3": {"Ag": 15.1, "La": 17.8, "F": 15.2}}, "ground_state": {"method": "r²SCAN", "program": "our DFT code", "energy_above_hull_meV_per_atom": 75, "magnetic_order": "ferromagnetic", "kind_of_order_is_decided_in_this_method": false}, "notes_on_the_results": {"notes": ["The basins leave out 4% of the cell, where the density is under 0.001 electrons per bohr³.", "The remaining notes are on the crystal's structure and ground state.", "The magnetic order is undecided, since the lowest states are too close to rank with confidence.", "The ground state's Fermi level lies about 0.2 eV above a gap of about 1.0 eV, with 1 electron between them for every 11 atoms, and about 0.1 eV below a gap of about 0.4 eV, with 1 hole between them for every 11 atoms."]}, "run_times": {"this_property": ["Our DFT code, r²SCAN single point with Bader charges (11 atoms, 600 k-points, spin-polarised): 26 s on 16 vCPUs (AMD EPYC)."]}}